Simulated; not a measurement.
{"formula": "Y3ScFe8", "space_group": "R3m", "property": "Bader charges", "method": {"name": "r²SCAN, with Bader's analysis of the density", "program": "our DFT code", "known_error": "In our tests on over 100 crystals, our DFT code's and VASP's mean charges of an element differed by 0.01 e in the median, and by about 0.3 e at most, in perchlorates, where our DFT code's match a calculation with all the electrons."}, "notes": ["A Bader charge is not an oxidation state: in a salt it's usually smaller, and in an alloy it also counts how the atoms share the space.", "Our own script averages the atoms' charges, and gives any maximum of the density on a bond between two like atoms of a non-metal or metalloid to those atoms.", "Electrons between the atoms, as in an electride, count as an atom's unless the density has a maximum there.", "The remaining notes are on the crystal's structure and ground state.", "r²SCAN puts the magnetic metals Cr, Fe and Co too low in energy beside many of their compounds, so one that has been made can seem unstable, most of all where that element is among its competing phases.", "r²SCAN can give a metal moments that are too large, or that the real one lacks, and can choose the wrong order."], "structure": {"cell": {"a": 5.145, "c": 25.289}, "sites": [["Y", "3a", 0, 0, 0], ["Y", "3a", 0, 0, 0.1259], ["Y", "3a", 0, 0, 0.5023], ["Sc", "3a", 0, 0, 0.6261], ["Fe", "3a", 0, 0, 0.3133], ["Fe", "3a", 0, 0, 0.8139], ["Fe", "9b", 0.1659, 0.8341, 0.8985], ["Fe", "9b", 0.1681, 0.8319, 0.3952]], "relaxed_in": "r²SCAN", "starting_structure": "a calculated one from the Alexandria database"}, "values": {"mean_charges_e": {"Y": 1.39, "Sc": 1.4, "Fe": -0.7}, "mean_basin_volumes_Å3": {"Y": 15.1, "Sc": 11.7, "Fe": 17.0}}, "ground_state": {"method": "r²SCAN", "program": "our DFT code", "energy_above_hull_meV_per_atom": 51, "magnetic_order": "ferrimagnetic"}, "run_times": {"this_property": ["Our DFT code, r²SCAN single point with Bader charges (12 atoms, 512 k-points, spin-polarised): 58 s on 16 vCPUs (AMD EPYC)."]}}